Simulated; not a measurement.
{"formula": "(N2H5)(BF4)", "space_group": "C2/c", "property": "refractive index and optical absorption", "method": {"name": "r²SCAN+rVV10 by independent particles, moved to HSE06's gap, without excitons, local fields, phonons or spin–orbit coupling", "program": "dft", "known_error": "In our tests on three crystals of molecules or rare-gas atoms the refractive index was 6 to 9% too high, partly because their relaxed cells are denser than the measured ones."}, "notes": ["The onsets rest on HSE06's gap, which is too narrow in such crystals, and leave out excitons, which lower a real edge and so take back much of that error, or reverse it. In our two tests, that gap lay 0.3 and 0.4 eV above the measured edge of absorption.", "The remaining notes are on the crystal's structure and ground state.", "In a crystal of molecules, the gap in r²SCAN+rVV10 was typically 35 to 45% narrower than by G₀W₀ in our tests."], "values": {"refractive_index_at_long_wavelengths": 1.43, "electronic_permittivity": 2.04, "refractive_index_at_589_nm": 1.43, "birefringence_at_long_wavelengths": 0.004, "birefringence_at_589_nm": 0.005, "abbe_number": 120, "onset_of_direct_absorption_at_1_per_μm_eV": 8.85, "onset_above_band_gap_eV": 0.56, "onset_of_direct_absorption_at_10_per_μm_eV": 10.24, "direct_absorption_at_589_nm_per_μm": 0, "efficiency_of_an_ideal_solar_cell_0.5_μm_thick_by_direct_absorption_percent": 0.0}, "structure": {"cell": {"a": 13.418, "b": 5.334, "c": 11.617, "beta": 112.23}, "sites": [["B", "8f", 0.1107, 0.0666, 0.4163], ["N", "8f", 0.1633, 0.3891, 0.1408], ["N", "8f", 0.1551, 0.4146, 0.7216], ["H", "8f", 0.0924, 0.2928, 0.1], ["H", "8f", 0.0922, 0.3029, 0.6708], ["H", "8f", 0.1341, 0.5009, 0.7873], ["H", "8f", 0.1834, 0.4673, 0.0721], ["H", "8f", 0.2259, 0.2663, 0.1925], ["F", "8f", 0.0407, 0.1313, 0.9103], ["F", "8f", 0.0654, 0.2957, 0.4325], ["F", "8f", 0.1304, 0.079, 0.3068], ["F", "8f", 0.2078, 0.0238, 0.5176]], "relaxed_in": "r²SCAN+rVV10", "starting_structure": "a measured one from the Crystallography Open Database"}, "ground_state": {"method": "r²SCAN+rVV10", "program": "dft", "energy_above_hull_meV_per_atom": 115, "magnetic_order": "none"}, "notes_on_the_results": {"notes": ["Every transition is moved up by 1.31 eV, which makes the least direct gap 8.33 eV, as in HSE06. The band gap in HSE06 is 8.29 eV, and without phonons nothing is absorbed between the two.", "The transition across r²SCAN+rVV10's least direct gap, at Γ, is forbidden or nearly so: its Kane energy 2|p|²/m is under 0.01 eV. The first transition at that point whose mean Kane energy is 1 eV or more lies 2.40 eV higher.", "Direct absorption that is under 1 per μm, but can still matter in a thick piece, begins at the least direct gap of 8.33 eV.", "Some polarisation reaches 1 per μm at 8.72 eV, and at 8.97 eV all of them do, a spread of 0.25 eV. The first polarisation lies at 56° from c and the last at 13° from c, 69° apart.", "Up to 15 eV, the mean ε₂, smoothed by 0.1 eV, has peaks of 1.3 at 12.6 eV and 1.9 at 13.9 eV.", "The remaining notes are on the crystal's structure and ground state.", "Its volume ends 9% smaller and its cell's c ends 6% shorter than in the measured structure from which it began. The calculation leaves out thermal and zero-point expansion."]}, "run_times": {"this_property": ["HSE06 single point with band energies (48 atoms, 25 k-points, bands at 5 k-points): 62 s on 16 vCPUs (Intel Xeon).", "r²SCAN+rVV10 single point with independent-particle optics (48 atoms, 48 k-points, 24-point k-mesh for the optics, 207 bands, k·p interpolation between the k-points): 36 s on 16 vCPUs (Intel Xeon).", "r²SCAN+rVV10 single point with independent-particle optics (48 atoms, 48 k-points, 1 k-point for the optics, 82 empty bands): 42 s on 16 vCPUs (Intel Xeon).", "Together these used 37 vCPU-minutes."]}}